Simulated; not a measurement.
{"formula": "Sr2CuNiN2", "space_group": "Pmmm", "property": "orbital make-up of the electronic states", "method": {"name": "r²SCAN, with Löwdin's projections of the states", "program": "our DFT code", "known_error": "In our tests on 61 crystals, our DFT code and VASP agreed within 0.05 eV on a centre and 1 point on a share nine times in ten, but another choice of orbitals often changes a share by 10 to 60% of itself, and typically moves a centre by 0.1 eV, or by 0.3 for an early metal's d and 0.7 for a metal's p."}, "notes": ["Our DFT code projects the states on free atoms' orbitals, made orthogonal by Löwdin's method, and our own script averages over energy, so counts and shares are approximate.", "A shell's centre is the mean energy of the middle 80% of its filled states, over all its element's atoms, and its marks are the means around their 10% and 90% points. Its count includes its share of the bonds, so a formally empty shell has one too.", "What a shell has below the lowest energy that is counted, as in the 2s bands of N, O and F, is left out, so its count can be short.", "Energies are from the Fermi level, and states are counted down to −12 eV. A shell may have gaps between its marks, so its centre is a mean and needn't be a level. Weight in a distant band can pull a mark far out, and the centre too.", "Densities of states are of both spins, and are converged to about 5%, except beside narrow peaks and in dips. Those at the Fermi level are averaged over about 0.1 eV, so beside a steep edge they take in its tail.", "The rest of the states lies in shells that aren't named, such as most elements' outer s, or in no orbital, as between the atoms. Most metals' empty p shells aren't projected on, so their neighbours' counts and shares take in part of that weight.", "The empty d shell of Sr is projected on for the shares, and not for the counts.", "The d shell of Sr is wide enough to take in part of the neighbours' states, so its weight at the Fermi level can be too high."], "structure": {"cell": {"a": 3.573, "b": 3.744, "c": 7.595}, "sites": [["Sr", "2q", 0, 0, 0.2494], ["Cu", "1f", 0.5, 0.5, 0], ["Ni", "1h", 0.5, 0.5, 0.5], ["N", "1b", 0.5, 0, 0], ["N", "1g", 0, 0.5, 0.5]], "relaxed_in": "r²SCAN", "starting_structure": "a calculated one, made by putting other elements into a structure from the Materials Project or the Crystallography Open Database and relaxing it with the learned potential PET-OMat"}, "values": {"filled_shells": {"Cu 3d": {"electrons_per_atom": 9.6, "centre_eV": -3.24, "lower_mark_eV": -4.4, "upper_mark_eV": -1.8}, "Ni 3d": {"electrons_per_atom": 8.7, "centre_eV": -2.1, "lower_mark_eV": -4.4, "upper_mark_eV": -1.1}, "N 2p": {"electrons_per_atom": 4.6, "centre_eV": -3.39, "lower_mark_eV": -5.6, "upper_mark_eV": -0.8}}, "states_at_the_fermi_level_per_eV_per_atom": 0.26, "mean_states_per_eV_per_atom_in_ranges_from_the_fermi_level": {"−1.5 to 0 eV": 0.52, "−0.3 to 0 eV": 0.36, "0 to 0.3 eV": 0.28, "0 to 1.5 eV": 0.22}, "shares_at_the_fermi_level_percent": {"Ni 3d": 43, "N 2p": 34, "Sr 4d": 14, "Cu 3d": 4, "the rest": 5}, "states_at_the_fermi_level_per_eV_per_atom_of_its_element": {"Sr 4d": 0.11, "Cu 3d": 0.07, "Ni 3d": 0.68, "N 2p": 0.26}}, "ground_state": {"method": "r²SCAN", "program": "our DFT code", "energy_above_hull_meV_per_atom": 27, "magnetic_order": "none"}, "notes_on_the_results": {"notes": ["Within 1.5 eV of the Fermi level the density of states, per eV and atom and averaged over about 0.1 eV, is highest (1.03) at the lower end of that range. Within 1.5 eV of the Fermi level it is lowest (0.093) at +0.75 eV."]}, "run_times": {"this_property": ["Our DFT code, r²SCAN single point with density of states, 2 runs (6 atoms, 500 k-points, 2,916-point k-mesh for the density of states): 16 to 18 s each on 16 vCPUs (AMD EPYC).", "Of these, the runs added for the analysis of the shells (methods run: r²SCAN) used 4.3 vCPU-minutes.", "Of these, the runs added for the analysis of the Fermi level (methods run: r²SCAN) used 4.8 vCPU-minutes.", "A calculation may also rest on runs that weren't added for it."]}}